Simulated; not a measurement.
{"formula": "Nb14WMo", "space_group": "Cmmm", "property": "relaxed structure and formation energy", "method": {"name": "r²SCAN", "program": "dft", "known_error": "On alloys and other crystals with few anions or none in our tests, it missed measured formation enthalpies by 0.05 eV per atom and volumes by 1.5% on average. Its competing phases and elements may have used any of our builds. Put on one zero, their energies agreed within 0.13 meV per atom in nine of ten, but about one magnetic run in fifty ended in another state."}, "notes": ["A learned potential took the relaxation's first steps, and DFT finished it. No distortion of lower symmetry was looked for, except any that an order of spins or orbitals brings, so the crystal may be unstable against one.", "The values with spin–orbit coupling rest on a further run, with no atom moved. All the others leave it out.", "The hull is built from a list of measured and predicted phases of these elements, in the same method. Most of those were relaxed by a learned potential and then loosely by DFT, which in a few left the potential's cell as it was.", "In our tests the cohesive energies of 22 transition metals missed by 0.4 eV per atom on average, and a compound carries its elements' errors in proportion.", "The states at the Fermi level are averaged over about 0.1 eV.", "A label such as Nb1 counts that element's sites, in the structure's order.", "The formation energy is relative to bcc Nb, bcc W and bcc Mo.", "Our list of phases has no other structure of this formula, so none was compared."], "structure": {"cell": {"a": 6.551, "b": 9.289, "c": 9.305}, "sites": [["Nb", "2a", 0, 0, 0], ["Nb", "2b", 0.5, 0, 0], ["Nb", "4e", 0.25, 0.25, 0], ["Nb", "4f", 0.25, 0.25, 0.5], ["Nb", "8n", 0, 0.2511, 0.2488], ["Nb", "8o", 0.249, 0, 0.2599], ["W", "2c", 0.5, 0, 0.5], ["Mo", "2d", 0, 0, 0.5]], "relaxed_in": "r²SCAN", "before_relaxation": {"source": "a calculated one from the Alexandria database", "space_group": "Cmmm", "cell": {"a": 6.583, "b": 9.37, "c": 9.293}, "sites": [["Nb", "2a", 0, 0, 0], ["Nb", "2b", 0.5, 0, 0], ["Nb", "4e", 0.25, 0.25, 0], ["Nb", "4f", 0.25, 0.25, 0.5], ["Nb", "8n", 0, 0.2511, 0.249], ["Nb", "8o", 0.2489, 0, 0.2597], ["W", "2c", 0.5, 0, 0.5], ["Mo", "2d", 0, 0, 0.5]]}}, "values": {"formation_energy_eV_per_atom": -0.018, "energy_above_hull_meV_per_atom": 8, "cohesive_energy_eV_per_atom": 6.5, "band_gap_eV": 0.0, "states_at_fermi_level_per_eV_per_atom": 1.2, "unenhanced_sommerfeld_coefficient_mJ_per_K2_per_mol_of_atoms": 2.84, "density_g_per_cm3": 9.27, "volume_Å3_per_atom": 17.7, "magnetic_order": "none", "formation_energy_with_spin_orbit_eV_per_atom": -0.016, "band_gap_with_spin_orbit_eV": 0.0, "states_at_fermi_level_with_spin_orbit_per_eV_per_atom": 1.21, "dimensions_of_bonding": 3, "is_polar": false, "nearest_neighbours_Å": {"Nb–Mo": 2.77, "Nb–W": 2.77, "Nb–Nb": 2.84}, "neighbours": {"Nb1 and Nb3": "14 Nb (8 at 2.84 to 2.92 and 6 at 3.28 to 3.35 Å)", "Nb2": "14 Nb at 2.84 to 3.28 Å", "Nb4": "2 W at 2.84 Å, 2 Mo at 2.84 Å and 10 Nb (4 at 2.85, 4 at 3.22 and 2 at 3.28 Å)", "Nb5": "12 Nb (8 at 2.84 to 2.85 and 4 at 3.27 to 3.29 Å), 1 W at 3.29 Å and 1 Mo at 3.30 Å", "Nb6": "1 Mo at 2.77 Å, 1 W at 2.77 Å and 12 Nb at 2.84 to 3.35 Å", "W": "12 Nb (4 at 2.77, 4 at 2.84 and 4 at 3.29 Å) and 2 Mo at 3.28 Å", "Mo": "12 Nb (4 at 2.77, 4 at 2.84 and 4 at 3.30 Å) and 2 W at 3.28 Å"}, "lowest_mixture_of_other_formulas": [{"formula": "Nb", "share_of_atoms": 0.688}, {"formula": "Nb2Mo", "space_group": "I4/mmm", "share_of_atoms": 0.188, "formation_energy_eV_per_atom": -0.1, "structure_is_from": "Alexandria"}, {"formula": "NbW", "space_group": "Fd-3m", "share_of_atoms": 0.125, "formation_energy_eV_per_atom": -0.058, "structure_is_from": "OQMD"}], "energy_above_that_mixture_meV_per_atom": 8}, "notes_on_the_results": {"notes": ["The relaxed crystal is itself among the listed phases, one from Alexandria.", "No lower state came from starting with parallel or opposed spins."]}, "run_times": {"relaxation_and_ground_state": ["The learned potential PET-MAD, first guess at the structure, which DFT may not use (16 atoms): 13 s on 4 vCPUs (AMD EPYC).", "r²SCAN single point, 2 runs (16 atoms): 17 s (108 k-points, light settings) and 21 s (32 k-points, spin-polarised) on 4 vCPUs (AMD EPYC).", "r²SCAN single point, 20 runs: from 8 s (16 atoms, 108 k-points, spin-polarised, light settings) to 35 s (32 atoms, 54 k-points, spin-polarised, light settings) on 16 vCPUs (AMD EPYC), summing to 4.6 min.", "r²SCAN relaxation, 2 runs (16 atoms, 6 steps): 17 s (144 k-points) and 62 s (800 k-points) on 16 vCPUs (AMD EPYC).", "r²SCAN single point with band energies (16 atoms, 144 k-points, bands at 140 k-points): 20 s on 16 vCPUs (AMD EPYC).", "r²SCAN single point with density of states (16 atoms, 108 k-points, 864-point k-mesh for the density of states): 21 s on 16 vCPUs (AMD EPYC).", "r²SCAN+SOC single point with density of states (16 atoms, 108 k-points, 864-point k-mesh for the density of states): 61 s on 16 vCPUs (AMD EPYC).", "Together these used 2.1 vCPU-hours."]}}